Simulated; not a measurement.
{"formula": "Sr3SnN", "space_group": "Cmmm", "property": "plasma frequency and Fermi velocity", "method": {"name": "r²SCAN+rVV10", "program": "The DFT code and BoltzTraP2 26.3.1", "known_error": "In our tests on 28 metals, its plasma frequencies missed the measured ones by 13% in the median and were mostly too high, most of all in the magnets Fe and FeSn, at 1.7 and 2.6 times the measured."}, "notes": ["BoltzTraP2 interpolated the bands from 2207 irreducible k-points. The sums over the Fermi surface are at 300 K, without spin–orbit coupling. The plasma frequency is Drude's, unscreened. All electrons are taken to have one mean free path λ, which isn't calculated. Correlations that make electrons heavier are left out."], "caution": "Some of these results are doubtful; see the notes after them.", "structure": {"cell": {"a": 7.376, "b": 14.279, "c": 5.304}, "sites": [["Sr", "4e", 0.25, 0.25, 0], ["Sr", "4g", 0.2451, 0, 0], ["Sr", "4j", 0, 0.1463, 0.5], ["Sn", "4j", 0, 0.3874, 0.5], ["N", "4i", 0, 0.1257, 0]], "relaxed_in": "r²SCAN+rVV10", "starting_structure": "a calculated one from the Alexandria database"}, "values": {"plasma_frequency_eV": 1.09, "rms_fermi_velocity_1e5_m_per_s": 4.14, "resistivity_times_mean_free_path_1e-16_ohm_m2": 173, "lowest_plasma_frequency_eV": 1.02, "highest_plasma_frequency_eV": 1.14, "resistivity_times_mean_free_path_along_best_axis_1e-16_ohm_m2": 160, "resistivity_times_mean_free_path_along_worst_axis_1e-16_ohm_m2": 200}, "ground_state": {"method": "r²SCAN+rVV10", "program": "dft", "energy_above_hull_meV_per_atom": 14, "magnetic_order": "none"}, "notes_on_the_results": {"notes": ["The plasma frequency is 1.14 eV along a, 1.12 along b and 1.02 along c, with a root mean square of 1.09. On their own k-mesh, these sums have 0.075 states per eV and atom at the Fermi level.", "The resistivity times λ is 160 × 10⁻¹⁶ Ω m² along a, 165 along b and 200 along c, with a harmonic mean of 173.", "In this method it has few carriers, whose number rests on a slight overlap of the bands, so these figures are only rough.", "The remaining notes are on the crystal's structure and ground state.", "The ground state's bands, in r²SCAN+rVV10, touch or overlap only slightly, and that functional can close a real gap."]}, "run_times": {"this_property": ["r²SCAN+rVV10 single point with band energies, 9 runs (10 atoms, 160 k-points): from 6 s (bands at 56 k-points) to 37 s (bands at 2,207 k-points) on 16 vCPUs, summing to 2.7 min.", "BoltzTraP2, band interpolation and Boltzmann transport, 5 runs (10 atoms, 4 bands): from 2 s (56 irreducible k-points) to 28 s (2,207 irreducible k-points) on 4 vCPUs (AMD EPYC), summing to 42 s.", "Together these used 46 vCPU-minutes."]}}